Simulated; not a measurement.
{"formula": "PbPu(AsO4)2", "space_group": "C2/m", "property": "band gap", "method": {"name": "HSE06, without phonons or spin–orbit coupling", "program": "dft", "known_error": "We have no test on such magnets, and in our tests on four magnetic dioxides of actinides HSE06 missed the measured gap by 0.3 eV on average."}, "notes": ["The least direct gap is taken within one spin.", "Spin–orbit coupling, which is left out, splits a partly filled f shell, and may change this gap markedly.", "Coordinates of k are in the reciprocal axes of the conventional cell.", "The remaining notes are on the crystal's structure and ground state.", "A partly filled 5f shell has several states in r²SCAN, and a calculation can end in one that is up to 0.1 eV per atom above the lowest, with another gap and another ranking of the magnetic orders.", "r²SCAN puts the filled 5f levels of plutonium too high and the empty ones too low, so the real gap may be much wider than r²SCAN's, as it was by 1.5 to 2 eV in our tests of three dioxides.", "r²SCAN can choose the wrong magnetic order, or give one to a crystal that really has none."], "caution": "The crystal's structure or ground state is in some doubt; see the notes after the results.", "structure": {"cell": {"a": 8.516, "b": 5.814, "c": 7.789, "beta": 91.39}, "sites": [["Pb", "2a", 0, 0, 0], ["Pu", "2c", 0, 0, 0.5], ["As", "4i", 0.37, 0, 0.7397], ["O", "4i", 0.2495, 0, 0.5625], ["O", "4i", 0.2876, 0, 0.9295], ["O", "8j", 0.0186, 0.2581, 0.2827]], "relaxed_in": "r²SCAN", "starting_structure": "a calculated one from the Alexandria database"}, "values": {"band_gap_eV": 3.07, "gap_type": "indirect", "valence_top_at": "zone-boundary point k = (0.5, 0.5, −0.5)", "conduction_bottom_at": "zone-boundary point k = (1, 0, 0)", "least_direct_gap_eV": 3.25, "least_direct_gap_at": "zone-boundary point k = (0.5, 0.5, −0.5)", "band_gap_with_spin_orbit_eV": null}, "ground_state": {"method": "r²SCAN", "program": "dft", "energy_above_hull_meV_per_atom": 46, "band_gap_eV": 1.3, "band_gap_with_spin_orbit_eV": 1.1, "magnetic_order": "ferromagnetic", "kind_of_order_is_decided_in_this_method": false}, "notes_on_the_results": {"notes": ["Both edges belong to the majority spin.", "HSE06 with spin–orbit coupling isn't set up here for magnets. The change that the coupling makes in r²SCAN would leave a gap of 2.87 eV, but what it does to this partly filled shell there needn't hold in HSE06.", "The remaining notes are on the crystal's structure and ground state.", "The ground state's moments on plutonium are the spins alone, without the orbital moments that spin–orbit coupling brings. The real moments on plutonium, and their order, may be quite different, or they may vanish.", "The magnetic order is undecided, since the lowest states are too close to rank with confidence.", "The gap depends on the order: in r²SCAN and on the same k-points, another state, with opposed spins and no net moment, has a gap that is 0.18 eV wider."]}, "run_times": {"this_property": ["HSE06 single point with band energies, 2 runs (12 atoms, 48 k-points, bands at 5 k-points, spin-polarised): 4.7 to 5.2 min each on 16 vCPUs (Intel Xeon).", "PBEsol+U single point, 2 runs (12 atoms, 18 k-points, spin-polarised): 5 to 8 s each on 4 vCPUs (AMD EPYC).", "PBEsol+U search for the lowest filling of the orbitals (12 atoms, 18 k-points, spin-polarised, light settings): 42 s on 4 vCPUs (AMD EPYC).", "Together these used 2.7 vCPU-hours."]}}